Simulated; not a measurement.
{"formula": "Fe4Pd2Pt3", "space_group": "C2/m", "property": "magnetic ground state among collinear orders", "method": {"name": "r²SCAN", "program": "dft", "known_error": "On metals of V to Ni other than oxides and halides in our tests, it told rightly whether a magnet has a net moment or is an antiferromagnet in 82 of 96, made strong magnets' net moments 14% too large on average, and gave moments to 13 of 22 that have no magnetic order. Its competing phases and elements may have used any of our builds. Put on one zero, their energies agreed within 0.13 meV per atom in nine of ten, but about one magnetic run in fifty ended in another state."}, "notes": ["The moments are spins alone, and a site's is that within a sphere whose radius is about 0.4 of its atom's shortest bond.", "A label such as Fe1 counts that element's sites, in the structure's order.", "The values with spin–orbit coupling rest on a further run, with no atom moved and the spins started along c. All the others leave it out.", "Moments that are too large can reverse the polarisation's sign, as they do in iron.", "r²SCAN puts the magnetic metals Cr, Fe and Co too low in energy beside many of their compounds, so one that has been made can seem unstable, most of all where that element is among its competing phases.", "In our tests r²SCAN made most magnetic metals' net moments too large, a few by over half. A weak moment can be several times too large, and even a large one may not be real."], "caution": "Some of these results are doubtful; see the notes after them.", "values": {"magnetic_order": "ferromagnetic", "kind_of_order_is_decided_in_this_method": true, "net_moment_μB_per_formula_unit": 14.58, "magnetisation_T": 1.34, "site_moments_μB": {"Fe1": 3.31, "Fe2": 3.3, "Pd": 0.31, "Pt1": 0.46, "Pt2": 0.4}, "spin_polarisation_at_fermi_level_percent": -66, "with_spin_orbit": {"sizes_of_spin_moments_μB": {"Fe": 3.29, "Pd": 0.3, "Pt": 0.41}, "net_spin_moment_μB_per_formula_unit": 14.51}, "without_it_on_the_same_k_points": {"sizes_of_spin_moments_μB": {"Fe": 3.3, "Pd": 0.31, "Pt": 0.41}, "net_spin_moment_μB_per_formula_unit": 14.56}, "list_of_orders": [{"order": "parallel spins", "energy_meV_per_magnetic_atom": 0}, {"order": "spins opposed in all of the Fe1–Fe1 pairs at 2.57 Å, none of the Fe2–Fe2 pairs at 2.70 Å, none of the Fe1–Fe2 pairs at 2.85 Å and none of the Fe2–Fe2 pairs at 3.66 Å", "energy_meV_per_magnetic_atom": 83}, {"order": "spins opposed in none of the Fe1–Fe1 pairs at 2.57 Å, none of the Fe2–Fe2 pairs at 2.70 Å, none of the Fe1–Fe2 pairs at 2.85 Å and all of the Fe2–Fe2 pairs at 3.66 Å", "energy_meV_per_magnetic_atom": 94}]}, "structure": {"cell": {"a": 8.416, "b": 3.902, "c": 7.977, "beta": 104.99}, "sites": [["Fe", "4i", 0.0078, 0, 0.3413], ["Fe", "4i", 0.3307, 0, 0.1051], ["Pd", "4i", 0.3365, 0, 0.7814], ["Pt", "2a", 0, 0, 0], ["Pt", "4i", 0.3353, 0, 0.4297]], "relaxed_in": "r²SCAN", "starting_structure": "a calculated one from the Alexandria database"}, "ground_state": {"method": "r²SCAN", "program": "dft", "energy_above_hull_meV_per_atom": 31}, "notes_on_the_results": {"notes": ["By their coarse meshes of k-points, the list's energies can be several meV off.", "The polarisation is averaged over about 0.1 eV, and is negative since it favours the minority spin.", "This is the lowest state found from 27 collinear starts. The list's distances and energies, per Fe, are from rougher runs with fewer k-points, on the structure relaxed from parallel spins. With the two compared states relaxed and with the full k-points, the best other state lies 75 meV per Fe higher. The list leaves out further states, from +98 up."]}}